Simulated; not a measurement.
{"reaction": "SbPhCl2 → SbCl2 + Ph", "what": "Loss of Ph from dichloro(phenyl)antimony as a radical, in the gas", "ligands": {"Ph": "phenyl"}, "about": "Each species is calculated as one uncharged molecule in vacuum, in its lowest form found, whatever its form in a real solid, liquid or vapour. Molecules are chosen to fill series, and some have never been made.", "series": ["Loss of Ph from MPhCl2 as a radical, in the gas", "Loss of X from SbCl2X as a radical, in the gas", "Loss of Ph from SbPhZ2 as a radical, in the gas"], "method": {"program": "The DFT code, in Gaussian basis sets, with all electrons and scalar relativity (X2C).", "structures": "Shapes, conformers and spins were searched with the learned potential OrbMol-v2. The lowest few of each spin were then relaxed in PBE0-D3(BJ), which also gave the harmonic vibrations. That used x2c-TZVPPall on C and H, and the energies' basis on other atoms.", "energies": "Single points on those structures, each with a search for lower electronic states, in x2c-TZVPPall (quadruple zeta from K on) with added diffuse functions, and with no counterpoise correction. Open shells are unrestricted, and so is a singlet where that lowers it. Each species has the spin that is lowest in ωB97M-V, which is the main method. ωB97M(2) is a double hybrid.", "CCSD(T)": "On restricted Hartree–Fock orbitals, in x2c-TZVPPall, plus MP2's change on going to x2c-QZVPPall with added diffuse functions. Hf to Hg instead have cc-pwCVTZ-PP and cc-pwCVQZ-PP, with core potentials. The valence is correlated, with any shells just under it, and the rest is frozen. It isn't extrapolated to a complete basis.", "thermal_terms": "An ideal gas at 1 bar, of rigid rotors with PBE0-D3(BJ)'s unscaled harmonic vibrations. The entropy of modes under about 100 cm⁻¹ is damped by Grimme's formula. Only one conformer counts, so entropies and free energies of floppy molecules are rough. All the methods share these terms, and the spin–orbit shift.", "charges_and_bond_orders": "Intrinsic charges and spin populations come from the DFT code's own form of intrinsic atomic orbitals, and bond orders are Wiberg–Mayer indices in similar orbitals.", "spin_orbit_coupling": "Its shift is that of self-consistent two-component PBE0, in a triple-zeta basis with spin–orbit core potentials on heavy atoms. A light degenerate radical has its first-order lowering instead, and a free F, Cl or Br atom has its hydride's shift plus that lowering (an atom's from the DFT code's built-in PBE atom)."}, "check_against_measurements": "This reaction counts as unchecked, as the check had too few cases like it. On 36 measured main-group bond enthalpies (nearly all to H, halogens or alkyls, and none of them to Ga or In), ωB97M-V is off by a mean of 10 kJ/mol (3.1%), and passes the marks that were set beforehand.", "check_of_the_search": "Of 139 random reactions that were searched again, with 2.5 times the effort and other random starts, 0 of 263 species and 2 of 32 saddles came out over 4 kJ/mol lower. The largest fall in a barrier was 41 kJ/mol (13%). The reaction enthalpies moved by a mean of 0.1 kJ/mol (0.04%). That leaves out 1 whose repeat hadn't ended.", "products_less_reactants": {"enthalpy_at_298_K_kJ_per_mol": {"ωB97M-V": 284.0, "PBE0-D3(BJ)": 277.2, "r²SCAN-D4": 260.0, "ωB97M(2)": 294.7, "CCSD(T)": 288.5}, "agreement": "The 5 values agree on its sign. They span 35 kJ/mol, or 12% of ωB97M-V's.", "its_parts_kJ_per_mol": {"ωB97M-V electronic energy": 293.8, "spin–orbit shift": -1.2, "PBE0-D3(BJ) zero-point energy": -8.2, "heating to 298 K": -0.4}, "PBE0-D3(BJ)_entropy_at_298_K_J_per_mol_K": 178, "ωB97M-V_Gibbs_energy_at_1_bar_kJ_per_mol": {"298 K": 231, "500 K": 193, "700 K": 156}, "D3(BJ)_dispersion's_part_of_PBE0's_value_kJ_per_mol": 16.8}, "the_broken_bond_in_PBE0-D3(BJ)": {"ligand": "Ph", "distances_Å": {"Sb–C": 2.127}, "bond_order": 0.91, "relaxed_force_constant_N_per_m": 227, "ligand's_intrinsic_charge_e": -0.2, "ligand's_Bader_charge_e": -0.32, "electronic_energy_to_part_the_unrelaxed_fragments_kJ_per_mol": 295, "their_relaxation_afterwards_kJ_per_mol": {"the rest": -1, "the ligand": -8}}, "ceilings_on_the_rate": {"method": "A rough ceiling, as no path was searched: the equilibrium constant, times the rate at which the two products would rejoin if every collision of hard spheres 5 Å across did so, and at most kT/h. A barrier to rejoining, a change of spin or the need to line up makes the real rate lower, perhaps by powers of ten. It's the forward rate alone, in the high-pressure limit, so a small molecule at a reactor's pressure can be far slower, and a surface far faster. The rates aren't checked against measurements, and an error of 10 kJ/mol changes one 8-fold at 300 °C. The methods share their entropies, whose error can be tenfold too, and isn't in the spread.", "200 °C": {"log10_of_the_rate_per_s": {"ωB97M-V": -12.2, "PBE0-D3(BJ)": -11.4, "r²SCAN-D4": -9.5, "ωB97M(2)": -13.3, "CCSD(T)": -12.7}, "spread_across_methods_in_powers_of_ten": 3.8, "in_ωB97M-V": {"set_by": "the products' parting", "ΔH_kJ_per_mol": 282, "log10_of_the_prefactor_of_exp(−ΔH/RT)_per_s": 19.0}}, "300 °C": {"log10_of_the_rate_per_s": {"ωB97M-V": -6.7, "PBE0-D3(BJ)": -6.1, "r²SCAN-D4": -4.5, "ωB97M(2)": -7.7, "CCSD(T)": -7.1}, "spread_across_methods_in_powers_of_ten": 3.2, "in_ωB97M-V": {"set_by": "the products' parting", "ΔH_kJ_per_mol": 281, "log10_of_the_prefactor_of_exp(−ΔH/RT)_per_s": 18.9}}, "400 °C": {"log10_of_the_rate_per_s": {"ωB97M-V": -2.8, "PBE0-D3(BJ)": -2.3, "r²SCAN-D4": -1.0, "ωB97M(2)": -3.7, "CCSD(T)": -3.2}, "spread_across_methods_in_powers_of_ten": 2.7, "in_ωB97M-V": {"set_by": "the products' parting", "ΔH_kJ_per_mol": 279, "log10_of_the_prefactor_of_exp(−ΔH/RT)_per_s": 18.8}}}, "species": [{"species": "SbPhCl2", "name": "dichloro(phenyl)antimony", "formula": "C6H5Cl2Sb", "spin": "singlet", "starts_relaxed": {"by the learned potential": 24, "by DFT, until clearly higher": 1}, "in_PBE0-D3(BJ)": {"bonds_to_the_centre": [{"ligand": "Ph", "count": 1, "distances_Å": {"Sb–C": 2.127}, "bond_order": 0.91, "relaxed_force_constant_N_per_m": 227, "ligand's_intrinsic_charge_e": -0.2}, {"ligand": "Cl", "count": 2, "distances_Å": {"Sb–Cl": 2.351}, "bond_order": 0.84, "relaxed_force_constant_N_per_m": 206, "ligand's_intrinsic_charge_e": -0.38}], "angles_degrees": {"C–Sb–Cl": [96], "Cl–Sb–Cl": [96]}, "centre's_charge_e": {"intrinsic": 0.97, "Bader": 1.45}, "dipole_moment_D": 3.42, "highest_filled_level_eV": -7.67, "orbital_gap_eV": 5.75, "zero_point_energy_kJ_per_mol": 243.9, "entropy_at_298_K_J_per_mol_K": 420, "strongest_harmonic_infrared_bands_[cm⁻¹,km/mol]": [[264, 22], [350, 67], [367, 39], [714, 34], [754, 33]], "atoms_Å": "Sb 0.000 0.000 0.000; C -1.786 -1.644 1.818; C -2.622 -2.678 2.218; C -2.947 -3.685 1.323; C -2.439 -3.661 0.030; C -1.605 -2.632 -0.371; C -1.276 -1.619 0.524; H -1.538 -0.859 2.526; H -3.018 -2.696 3.226; H -3.599 -4.493 1.632; H -2.695 -4.450 -0.668; H -1.210 -2.615 -1.381; Cl 1.716 -1.329 -0.904; Cl -1.055 0.487 -2.044"}}, {"species": "SbCl2", "name": "antimony dichloride", "formula": "Cl2Sb", "spin": "doublet", "⟨S²⟩_in_ωB97M-V": 0.754, "starts_relaxed": {"by the learned potential": 8, "by DFT, until clearly higher": 3}, "in_PBE0-D3(BJ)": {"bonds_to_the_centre": [{"ligand": "Cl", "count": 2, "distances_Å": {"Sb–Cl": 2.336}, "bond_order": 0.94, "relaxed_force_constant_N_per_m": 220, "ligand's_intrinsic_charge_e": -0.35}], "angles_degrees": {"Cl–Sb–Cl": [98]}, "centre's_charge_e": {"intrinsic": 0.7, "Bader": 1.08}, "centre's_intrinsic_spin_population": 0.9, "dipole_moment_D": 2.43, "highest_filled_level_eV": -6.36, "orbital_gap_eV": 3.0, "zero_point_energy_kJ_per_mol": 5.2, "entropy_at_298_K_J_per_mol_K": 310, "strongest_harmonic_infrared_bands_[cm⁻¹,km/mol]": [[126, 2], [361, 79], [379, 32]], "atoms_Å": "Sb 0.000 0.000 0.000; Cl 1.176 -1.853 0.801; Cl -2.117 -0.566 0.812"}}, {"species": "Ph", "name": "phenyl radical", "formula": "C6H5", "smiles": "[c]1ccccc1", "spin": "doublet", "⟨S²⟩_in_ωB97M-V": 0.759}], "run_times": ["search over shapes, conformers and spins, with the learned potential OrbMol-v2, 3 runs (3 to 14 atoms): 16 to 47 s each on 4 vCPUs (AMD EPYC).", "PBE0-D3(BJ) relaxations and vibrations, in the DFT code (14 atoms): 192 s on 8 vCPUs (AMD EPYC).", "single points in four functionals, with PBE0's charges and bond orders, in the DFT code (14 atoms): 154 s on 8 vCPUs (AMD EPYC).", "PBE0-D3(BJ) relaxations and vibrations, in the DFT code, 2 runs (3 to 11 atoms): 28 to 115 s each on 4 vCPUs (AMD EPYC).", "single points in four functionals, with PBE0's charges and bond orders, in the DFT code, 2 runs (3 to 11 atoms): 29 to 41 s each on 4 vCPUs (AMD EPYC).", "PBE0 single points without and with spin–orbit coupling, in the DFT code (14 atoms): 18 s on 8 vCPUs (AMD EPYC).", "CCSD(T) in a triple-zeta basis, and MP2 in a quadruple-zeta one, in the DFT code, 2 runs (11 to 14 atoms): 76 to 398 s each on 16 vCPUs (AMD EPYC).", "PBE0 single points without and with spin–orbit coupling, in the DFT code, 2 runs (3 to 11 atoms): 17 to 18 s each on 4 vCPUs (AMD EPYC).", "CCSD(T) in a triple-zeta basis, and MP2 in a quadruple-zeta one, in the DFT code (3 atoms): 17 s on 8 vCPUs (AMD EPYC).", "PBE0-D3(BJ) single points of the two unrelaxed fragments, in the DFT code (3 atoms): 10 s on 4 vCPUs (AMD EPYC)."]}